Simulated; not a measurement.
{"formula": "MnSO4", "space_group": "Cmcm", "property": "relaxed structure and ground state", "method": {"name": "rev-vdW-DF2", "program": "VASP 6.6.1", "in_general": "The crystal is relaxed with density functional theory in VASP, a plane-wave PAW code, using rev-vdW-DF2, a nonlocal van der Waals functional, with spin. DFT starts from a learned potential's guess (PET-MAD or PET-OMat) where that lies near the starting structure, and from the starting structure too where the guess goes far. A few collinear magnetic orders are tried wherever a moment survives, and the relaxation keeps the starting symmetry unless such an order lowers it. All this is at 0 K, for perfectly ordered crystals, without zero-point energy, spin–orbit coupling or a Hubbard U. VASP gives the energies, forces and stresses, and our own optimiser moves the atoms and the cell, with the stress corrected for the finite cutoff.", "caveats": ["This functional's exchange is a GGA's, which makes a magnetic insulator's gap far too narrow, or closes it. In our test rev-vdW-DF2 gave NiCl₂ 1.0 eV, where HSE06 gave 4.2."]}, "notes": ["This functional's exchange is a GGA's, which makes a magnetic insulator's gap far too narrow, or closes it. In our test rev-vdW-DF2 gave NiCl₂ 1.0 eV, where HSE06 gave 4.2."], "values": {"volume_Å3_per_atom": 12.07, "density_g_per_cm3": 3.46, "formation_energy_eV_per_atom": -1.488, "band_gap_eV": 2.26, "least_direct_gap_eV": 2.33, "magnetic_order": "antiferromagnetic", "net_spin_moment_μB_per_formula_unit": 0.0, "largest_atomic_spin_moment_μB": 4.11}, "structure": {"cell": {"a": 5.324, "b": 8.055, "c": 6.755}, "sites": [["Mn", "4a", 0, 0, 0], ["S", "4c", 0, 0.3538, 0.25], ["O", "8f", 0, 0.2536, 0.0671], ["O", "8g", 0.2309, 0.4639, 0.25]], "relaxed_in": "rev-vdW-DF2", "starting_structure": "a measured one from the Crystallography Open Database", "before_relaxation": {"space_group": "Cmcm", "cell": {"a": 5.267, "b": 8.046, "c": 6.848}, "sites": [["Mn", "4a", 0, 0, 0], ["S", "4c", 0, 0.35, 0.25], ["O", "8f", 0, 0.25, 0.058], ["O", "8g", 0.25, 0.469, 0.25]]}}, "measured": ["Measured at an unlisted temperature: a = 5.267 Å, b = 8.046 Å and c = 6.848 Å (Neues Jahrbuch für Mineralogie. Monatshefte, page 210, 1958; COD 1538523). The relaxed volume is 0.2% smaller. In the measured cell, the relaxed fractional coordinates put every atom within 0.11 Å of its measured place. One S atom's 4 nearest O in the measured crystal lie at a mean of 1.58 Å, and in the relaxed one the same atoms lie at a mean of 1.50 Å. Either the calculation or the measurement may be at fault, since published coordinates are often much less sure than the cell."], "notes_on_the_results": {"notes": ["Relaxed MnSO₄: space group Cmcm, 12 atoms in the primitive cell, 12.07 Å³ per atom, 3.46 g/cm³", "Neighbours: Mn has 6 O (2 at 2.09 and 4 at 2.23 Å) [MnO₆ octahedron, angles 80 to 100°]. S has 4 O (2 at 1.48 and 2 at 1.52 Å). O1 has 1 S at 1.48 Å and 1 Mn at 2.09 Å (S–O–Mn 136°). O2 has 1 S at 1.52 Å and 2 Mn at 2.23 Å. The shortest Mn–Mn distance is 3.38 Å.", "Formation energy: −1.488 eV per atom, from antiferromagnetic γ-Mn (space group I4/mmm, not its usual form), orthorhombic S₈ (space group Fddd) and O₂ molecules.", "Magnetism: antiferromagnetic, with no net moment. Spins are opposed in all of the Mn–Mn pairs at 3.38 Å and in none at 4.83 Å. The spins form alternating (001) layers, 3.4 Å apart. The moments within atomic spheres, whose radii are about 0.4 of each atom's shortest bond and so grow with it, are Mn ±4.11 μB.", "This is the lowest state found from nine collinear starts. On the structure relaxed from parallel spins, rougher runs with fewer k-points give the states these energies in meV per Mn, by the share of Mn–Mn pairs that are opposed: this order (all at 3.39 Å and none at 4.82 Å), −21; all at 3.39 Å and half at 4.82 Å, −19.6; half at 3.39 Å and half at 4.82 Å, −15.6; none at 3.39 Å and all at 4.82 Å, −13.4; parallel, 0. With each relaxed and with the full k-points, this state lies 22 meV per Mn below parallel spins. In the rougher runs, another order has nearly this one's energy, and a gap in rev-vdW-DF2 that is about 0.6 eV narrower. The list leaves out further states, from −12.4 up.", "Band gap (rev-vdW-DF2): 2.26 eV, indirect, from the zone-boundary point k = (0.5, 0.5, 0.5) to the zone-boundary point k = (0, 1, 0.5). The least direct gap is 2.33 eV, at the zone-boundary point k = (0, 1, 0.5). Here k is in the reciprocal axes of the conventional cell."]}, "run_times": {"this_calculation": ["VASP, rev-vdW-DF2 single point, 5 runs (12 atoms, spin-polarised): from 42 s (32 k-points, light settings) to 3.6 min (144 k-points) on 16 vCPUs (AMD EPYC), summing to 12 min.", "VASP, rev-vdW-DF2 single point, 7 runs (24 atoms, 16 k-points, spin-polarised, light settings): 58 s to 1.7 min each on 32 vCPUs, summing to 9.4 min.", "The learned potential PET-OMat, finite-difference Hessian to precondition DFT's relaxation, 2 runs (12 atoms): 8 to 11 s each on 4 vCPUs (AMD EPYC).", "VASP, rev-vdW-DF2 relaxation, 2 runs (12 atoms, spin-polarised): 5.3 min (45 k-points, 4 steps) and 8.2 min (144 k-points, 3 steps) on 16 vCPUs (AMD EPYC).", "VASP, rev-vdW-DF2 single point with band energies (12 atoms, 144 k-points, bands at 189 k-points, spin-polarised): 6.4 min on 16 vCPUs (AMD EPYC).", "Together these used 13 vCPU-hours."]}}